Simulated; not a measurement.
{"formula": "MgBeSe2", "space_group": "Cm", "property": "effective masses", "method": {"name": "r²SCAN without spin–orbit coupling or phonons, as the bare bands' conductivity masses, averaged over each edge's carriers at 300 K", "program": "The DFT code and BoltzTraP2 26.3.1", "known_error": "In our tests against HSE06 with spin–orbit coupling, r²SCAN's mean masses were 8% off for the electrons of 12 semiconductors and 13% off for the holes of nine, which were mostly too light."}, "notes": ["A carrier's mass is the harmonic mean over directions.", "The distance to the next band is the least at one k-point, among the states within 0.1 eV of the edge.", "Coordinates of k are in the reciprocal axes of the conventional cell.", "The remaining notes are on the crystal's structure and ground state.", "The gap in r²SCAN is typically 20 to 30% too narrow, by our tests."], "caution": "Some of these results are doubtful; see the notes after them.", "values": {"electron_mass_mₑ": 0.45, "electron_masses_by_direction_mₑ": {"along b": 0.4, "at 4° from c": 0.44, "at 4° from the normal to the bc plane": 0.51}, "electron_density_of_states_mass_mₑ": 0.97, "effective_density_of_conduction_states_at_300_K_per_cm3": 2.4e+19, "conduction_bottom_at": "zone-boundary point k = (0.5, 0.5, −0.5)", "distance_to_the_next_conduction_band_eV": 0.79, "hole_mass_mₑ": 0.73, "hole_masses_by_direction_mₑ": {"along b": 0.3, "at 30° from the normal to the ab plane": 1.5, "at 30° from a": 9.0}, "hole_density_of_states_mass_mₑ": 1.5, "effective_density_of_valence_states_at_300_K_per_cm3": 4.7e+19, "valence_top_at": "Γ", "distance_to_the_next_valence_band_eV": 0.09}, "structure": {"cell": {"a": 12.912, "b": 3.875, "c": 6.926, "beta": 99.02}, "sites": [["Mg", "2a", 0, 0, 0], ["Mg", "2a", 0.241, 0, 0.7266], ["Be", "2a", 0.4894, 0, 0.4793], ["Be", "2a", 0.748, 0, 0.2476], ["Se", "2a", 0.2002, 0, 0.0782], ["Se", "2a", 0.4404, 0, 0.7742], ["Se", "2a", 0.6658, 0, 0.5121], ["Se", "2a", 0.9247, 0, 0.323]], "relaxed_in": "r²SCAN", "starting_structure": "a calculated one from the Alexandria database"}, "ground_state": {"method": "r²SCAN", "program": "dft", "energy_above_hull_meV_per_atom": 60, "magnetic_order": "none"}, "notes_on_the_results": {"notes": ["HSE06 puts the conduction bottom at zone-boundary point k = (1, 0, 0), so the electrons' masses may differ from these."]}, "run_times": {"this_property": ["r²SCAN single point with band energies (8 atoms, 60 k-points, bands at 91 k-points): 16 s on 4 vCPUs (AMD EPYC).", "r²SCAN single point with band energies, 4 runs (8 atoms, 60 k-points): from 10 s to 13 s (both of those: bands at 320 k-points) on 16 vCPUs (AMD EPYC), summing to 45 s.", "BoltzTraP2, band interpolation and Boltzmann transport (8 atoms, 5 bands, 613 irreducible k-points): 7 s on 4 vCPUs (Intel Xeon).", "Together these used 14 vCPU-minutes."]}}